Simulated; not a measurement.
{"formula": "La6Ir3Sb", "space_group": "P2_1/m", "property": "relaxed structure and formation energy", "method": {"name": "r²SCAN", "program": "our DFT code", "known_error": "On alloys and other crystals with few anions or none in our tests, it missed measured formation enthalpies by 0.05 eV per atom and volumes by 1.5% on average. Its competing phases and elements may have used any of our builds. Put on one zero, their energies agreed within 0.13 meV per atom in nine of ten, but about one magnetic run in fifty ended in another state."}, "notes": ["The values with spin–orbit coupling rest on a further run, with no atom moved. All the others leave it out. In our tests on six compounds, our DFT code and VASP differed by 0.01 eV per atom on average in the coupling's effect on the formation energy.", "The hull is built from a list of measured and predicted phases of these elements, in the same method. Most of those were relaxed by a learned potential and then loosely by DFT, which in a few left the potential's cell as it was.", "In our tests the cohesive energies of 22 transition metals missed by 0.4 eV per atom on average, and a compound carries its elements' errors in proportion.", "The states at the Fermi level are averaged over about 0.1 eV.", "A label such as La1 counts that element's sites, in the structure's order.", "The formation energy is relative to double hcp La, fcc Ir and rhombohedral Sb.", "Our list of phases has no other structure of this formula, so none was compared."], "values": {"formation_energy_eV_per_atom": -0.893, "energy_above_hull_meV_per_atom": 6, "cohesive_energy_eV_per_atom": 5.64, "band_gap_eV": 0.0, "states_at_fermi_level_per_eV_per_atom": 0.62, "unenhanced_sommerfeld_coefficient_mJ_per_K2_per_mol_of_atoms": 1.47, "density_g_per_cm3": 8.32, "volume_Å3_per_atom": 30.56, "magnetic_order": "none", "formation_energy_with_spin_orbit_eV_per_atom": -0.87, "band_gap_with_spin_orbit_eV": 0.0, "states_at_fermi_level_with_spin_orbit_per_eV_per_atom": 0.62, "dimensions_of_bonding": 3, "is_polar": false, "nearest_neighbours_Å": {"La–Ir": 2.79, "La–Sb": 3.32}, "neighbours": {"La1": "4 Ir (2 at 2.85, 1 at 2.87 and 1 at 3.23 Å) and 6 La at 3.62 to 3.78 Å", "La2": "4 Ir (2 at 2.87, 1 at 2.97 and 1 at 3.04 Å) and 3 La (2 at 3.85 and 1 at 3.88 Å)", "La3": "2 Ir at 2.95 Å (94° apart), 3 Sb (2 at 3.32 and 1 at 3.34 Å) and 5 La (1 at 3.78, 2 at 3.87 and 2 at 4.03 Å)", "La4": "3 Ir (1 at 2.86 and 2 at 2.97 Å), 2 Sb at 3.42 Å and 2 La at 3.76 and 3.79 Å", "La5": "3 Ir (2 at 2.79 and 1 at 3.21 Å, the nearest two 102° apart), 1 Sb at 3.68 Å and 4 La (1 at 3.71, 1 at 3.79 and 2 at 3.87 Å)", "La6": "3 Ir (2 at 2.95 and 1 at 3.03 Å), 2 Sb at 3.46 Å and 6 La at 3.75 to 4.03 Å", "Ir1": "6 La (3 at 2.87, 2 at 2.95 and 1 at 3.04 Å) [octahedron, angles 80 to 106°]", "Ir2": "6 La (2 at 2.79, 1 at 2.86 and 3 at 2.97 Å) [octahedron, angles 82 to 102°]", "Ir3": "7 La at 2.85 to 3.23 Å", "Sb": "8 La at 3.32 to 3.68 Å"}, "lowest_mixture_of_other_formulas": [{"formula": "La3IrSb", "space_group": "Pnma", "share_of_atoms": 0.5, "formation_energy_eV_per_atom": -1.055, "structure_is_by_analogy": true}, {"formula": "La5Ir3", "space_group": "P4/ncc", "share_of_atoms": 0.267, "formation_energy_eV_per_atom": -0.729, "structure_is_from": "the Materials Project"}, {"formula": "La4Ir3", "space_group": "I-43d", "share_of_atoms": 0.233, "formation_energy_eV_per_atom": -0.76, "structure_is_by_analogy": true}], "energy_above_that_mixture_meV_per_atom": 6}, "structure": {"cell": {"a": 11.971, "b": 4.325, "c": 12.371, "beta": 107.37}, "sites": [["La", "2e", 0.0327, 0.25, 0.3961], ["La", "2e", 0.1055, 0.25, 0.9464], ["La", "2e", 0.359, 0.25, 0.5421], ["La", "2e", 0.5801, 0.25, 0.9119], ["La", "2e", 0.7182, 0.25, 0.2308], ["La", "2e", 0.7906, 0.25, 0.7386], ["Ir", "2e", 0.0414, 0.25, 0.1666], ["Ir", "2e", 0.3432, 0.25, 0.9176], ["Ir", "2e", 0.8169, 0.25, 0.5025], ["Sb", "2e", 0.4449, 0.25, 0.3085]], "relaxed_in": "r²SCAN", "before_relaxation": {"source": "a calculated one from the Alexandria database", "space_group": "P2_1/m", "cell": {"a": 12.034, "b": 4.319, "c": 12.378, "beta": 107.53}, "sites": [["La", "2e", 0.0301, 0.25, 0.3932], ["La", "2e", 0.1068, 0.25, 0.9463], ["La", "2e", 0.359, 0.25, 0.5396], ["La", "2e", 0.5797, 0.25, 0.9115], ["La", "2e", 0.7134, 0.25, 0.2336], ["La", "2e", 0.7888, 0.25, 0.7383], ["Ir", "2e", 0.0453, 0.25, 0.1653], ["Ir", "2e", 0.3438, 0.25, 0.9184], ["Ir", "2e", 0.8174, 0.25, 0.5028], ["Sb", "2e", 0.4461, 0.25, 0.3085]]}}, "notes_on_the_results": {"notes": ["DFT reaches this structure both by itself and after a learned potential has taken the relaxation's first steps. No distortion of lower symmetry was looked for, except any that an order of spins or orbitals brings, so the crystal may be unstable against one.", "No lower state came from starting with parallel or opposed spins."]}, "run_times": {"relaxation_and_ground_state": ["The learned potential PET-MAD, first guess at the structure, which DFT may not use (20 atoms): 9 s on 4 vCPUs (AMD EPYC).", "Our DFT code, r²SCAN single point, 2 runs (20 atoms, 18 k-points, spin-polarised): 79 s to 1.9 min each on 4 vCPUs (Intel Xeon).", "Our DFT code, r²SCAN single point, 14 runs (20 atoms): from 11 s (56 k-points, light settings) to 60 s (56 k-points, spin-polarised, light settings) on 16 vCPUs, summing to 8.6 min.", "Our DFT code, r²SCAN relaxation, 2 runs (20 atoms): 26 s (70 k-points, 8 steps) and 42 s (32 k-points, 5 steps) on 16 vCPUs.", "Our DFT code, r²SCAN single point with band energies (20 atoms, 84 k-points, bands at 146 k-points): 85 s on 16 vCPUs (Intel Xeon).", "Our DFT code, r²SCAN single point with density of states (20 atoms, 36 k-points, 288-point k-mesh for the density of states): 55 s on 16 vCPUs (Intel Xeon).", "Our DFT code, r²SCAN+SOC single point with density of states (20 atoms, 36 k-points, 288-point k-mesh for the density of states): 3.1 min on 16 vCPUs (Intel Xeon).", "Together these used 4.3 vCPU-hours."]}}